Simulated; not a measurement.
{"formula": "Ba4Te2SeS", "space_group": "P2/m", "property": "Bader charges", "method": {"name": "r²SCAN+rVV10, with Bader's analysis of the density", "program": "our DFT code", "known_error": "In our tests on over 100 crystals, our DFT code's and VASP's mean charges of an element differed by 0.01 e in the median, and by about 0.3 e at most, in perchlorates, where our DFT code's match a calculation with all the electrons."}, "notes": ["A Bader charge is not an oxidation state: in a salt it's usually smaller, and in an alloy it also counts how the atoms share the space.", "Our own script averages the atoms' charges, and gives any maximum of the density on a bond between two like atoms of a non-metal or metalloid to those atoms.", "The values leave out spin–orbit coupling.", "The remaining notes are on the crystal's structure and ground state.", "The gap in r²SCAN+rVV10 is typically 20 to 30% too narrow, by our tests.", "With spin–orbit coupling a gap in r²SCAN+rVV10 is usually too narrow, so it needn't be nearer the real one than the gap without."], "structure": {"cell": {"a": 8.259, "b": 4.767, "c": 8.297, "beta": 109.37}, "sites": [["Ba", "2m", 0.2479, 0, 0.7322], ["Ba", "2n", 0.2603, 0.5, 0.27], ["Te", "1a", 0, 0, 0], ["Te", "1e", 0.5, 0.5, 0], ["Se", "1f", 0, 0.5, 0.5], ["S", "1g", 0.5, 0, 0.5]], "relaxed_in": "r²SCAN+rVV10", "starting_structure": "a calculated one from the Alexandria database"}, "values": {"mean_charges_e": {"Ba": 1.43, "Te": -1.39, "Se": -1.44, "S": -1.49}, "mean_basin_volumes_Å3": {"Ba": 29.0, "Te": 53.6, "Se": 44.2, "S": 40.6}}, "ground_state": {"method": "r²SCAN+rVV10", "program": "our DFT code", "energy_above_hull_meV_per_atom": 24, "magnetic_order": "none"}, "run_times": {"this_property": ["Our DFT code, r²SCAN+rVV10 single point with Bader charges (8 atoms, 120 k-points): 16 s on 4 vCPUs (AMD EPYC)."]}}